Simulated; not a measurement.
{"formula": "WSe2", "space_group": "P-6m2", "property": "band gap", "method": {"name": "HSE06, without phonons or spin–orbit coupling, but for the values that name the coupling", "program": "dft", "known_error": "In our tests on 150 semiconductors to which it gave 1 to 4 eV, HSE06 missed the measured gap by 0.3 eV on average, and was up to about 1 eV too narrow in ionic ones."}, "notes": ["HSE06's band edges were sought on its k-mesh, at points where the ground state's bands lie at or near their edges, and where its own levels pointed to a narrower gap. So a place that symmetry doesn't fix is usually taken from those bands, and is only rough.", "The change that spin–orbit coupling makes to the gap is from HSE06 made self-consistent with it.", "In our tests on 16 gaps under 4 eV, HSE06 with the coupling was 0.2 eV narrower than measured on average, and it can be 1 eV narrower in an ionic crystal.", "Coordinates of k are in the reciprocal axes of the conventional cell."], "values": {"band_gap_eV": 1.89, "gap_type": "indirect", "valence_top_at": "A", "conduction_bottom_at": "near k = (0.18, 0.18, 0)", "least_direct_gap_eV": 2.01, "least_direct_gap_at": "H", "band_gap_with_spin_orbit_eV": 1.46, "least_direct_gap_with_spin_orbit_eV": 1.66}, "measured": ["Measured on WSe2 (P-6m2): optical gap 1.74 eV (film, 1 layer, 12 K, micro-photoluminescence).", "Measured on WSe2 (P-6m2): optical gap 1.66 eV (film, 1 layer, 300 K, micro-photoluminescence).", "Measured on WSe2 (2H, P63/mmc): smallest direct gap 1.73 eV.", "Measured on WSe2 (2H, P63/mmc): smallest direct gap 1.78 eV (single crystal, 117 K, A exciton series limit, n = 2 to 5, thickness above 200 nm, exciton absorption series).", "Measured on WSe2 (P63/mmc): smallest direct gap 1.62 eV (spectroscopic ellipsometry)."], "structure": {"cell": {"a": 3.297, "c": 7.185}, "sites": [["W", "1a", 0, 0, 0], ["Se", "2h", "1/3", "2/3", 0.2319]], "relaxed_in": "r²SCAN+rVV10", "starting_structure": "a calculated one from the Alexandria database"}, "ground_state": {"method": "r²SCAN+rVV10", "program": "dft", "energy_above_hull_meV_per_atom": 27, "band_gap_eV": 1.46, "band_gap_with_spin_orbit_eV": 1.16, "magnetic_order": "none"}, "notes_on_the_results": {"notes": ["The remaining notes are on the crystal's structure and ground state.", "The crystal lies 27 meV per atom above another structure of this formula, a measured one (COD 9012193) in space group P6_3/mmc."]}, "run_times": {"this_property": ["HSE06 single point with band energies, 2 runs (3 atoms): 8 s (75 k-points, bands at 3 k-points) and 12 s (256 k-points, bands at 4 k-points) on 16 vCPUs (AMD EPYC).", "HSE06+SOC single point with band energies (3 atoms, 75 k-points, bands at 3 k-points): 30 s on 16 vCPUs (AMD EPYC).", "Together these used 13 vCPU-minutes."]}}